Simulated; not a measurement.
{"formula": "ScPdAuZn", "space_group": "F-43m", "property": "orbital make-up of the electronic states", "method": {"name": "r²SCAN, with Löwdin's projections of the states", "program": "our DFT code", "known_error": "In our tests on 61 crystals, our DFT code and VASP agreed within 0.05 eV on a centre and 1 point on a share nine times in ten, but another choice of orbitals often changes a share by 10 to 60% of itself, and typically moves a centre by 0.1 eV, or by 0.3 for an early metal's d and 0.7 for a metal's p."}, "notes": ["Our DFT code projects the states on free atoms' orbitals, made orthogonal by Löwdin's method, and our own script averages over energy, so counts and shares are approximate.", "A shell's centre is the mean energy of the middle 80% of its filled states, over all its element's atoms, and its marks are the means around their 10% and 90% points. Its count includes its share of the bonds, so a formally empty shell has one too.", "In our tests against measurement (in arXiv:1505.05245 and arXiv:2007.11150), r²SCAN put the d states of Zn and Cd 1.6 to 3.2 eV too high.", "Energies are from the Fermi level, and states are counted down to −12 eV, or −17 for Sc 3d and Zn 3d. A shell may have gaps between its marks, so its centre is a mean and needn't be a level. Weight in a distant band can pull a mark far out, and the centre too.", "Densities of states are of both spins, and are converged to about 5%, except beside narrow peaks and in dips. Those at the Fermi level are averaged over about 0.1 eV, so beside a steep edge they take in its tail.", "The d shell of Sc is wide enough to take in part of the neighbours' states, so its weight in the filled states and at the Fermi level can be too high.", "These states are calculated without spin–orbit coupling, which would split Au 5d."], "caution": "Some of these results are doubtful; see the notes after them.", "values": {"filled_shells": {"Sc 3d": {"electrons_per_atom": 1.9, "centre_eV": -2.72, "lower_mark_eV": -6.1, "upper_mark_eV": -0.3}, "Pd 4d": {"electrons_per_atom": 9.4, "centre_eV": -3.2, "lower_mark_eV": -4.9, "upper_mark_eV": -2.2}, "Au 5d": {"electrons_per_atom": 9.6, "centre_eV": -5.29, "lower_mark_eV": -6.4, "upper_mark_eV": -3.9}, "Zn 3d": {"electrons_per_atom": 10.0, "centre_eV": -7.44, "lower_mark_eV": -7.6, "upper_mark_eV": -6.7}}, "states_at_the_fermi_level_per_eV_per_atom": 0.44, "mean_states_per_eV_per_atom_in_ranges_from_the_fermi_level": {"−1.5 to 0 eV": 0.43, "−0.3 to 0 eV": 0.44, "0 to 0.3 eV": 0.46, "0 to 1.5 eV": 0.44}, "shares_at_the_fermi_level_percent": {"Sc 3d": 44, "Pd 4d": 10, "Au 5d": 4, "the rest": 41}, "states_at_the_fermi_level_per_eV_per_atom_of_its_element": {"Sc 3d": 0.78, "Pd 4d": 0.18, "Au 5d": 0.076, "Zn 3d": 0.006}}, "structure": {"cell": {"a": 6.42}, "sites": [["Sc", "4a", 0, 0, 0], ["Pd", "4c", 0.25, 0.25, 0.25], ["Au", "4d", 0.75, 0.75, 0.75], ["Zn", "4b", 0.5, 0.5, 0.5]], "relaxed_in": "r²SCAN", "starting_structure": "a calculated one from the Open Quantum Materials Database"}, "ground_state": {"method": "r²SCAN", "program": "our DFT code", "energy_above_hull_meV_per_atom": 43, "magnetic_order": "none"}, "notes_on_the_results": {"notes": ["Within 1.5 eV of the Fermi level the density of states, per eV and atom and averaged over about 0.1 eV, is highest (0.58) at +0.80 eV. It stays above half of that from −1.38 to +1.33 eV. Within 1.5 eV of the Fermi level it is lowest (0.24) at the lower end of that range.", "The rest of the states lies in shells that aren't named, such as most elements' outer s, or in no orbital, as between the atoms. At the Fermi level it is so large that the named shells are a poor description. Most metals' empty p shells aren't projected on, so their neighbours' counts and shares take in part of that weight."]}, "run_times": {"this_property": ["Our DFT code, r²SCAN single point with density of states (4 atoms, 10×10×10 k-mesh, 18×18×18 k-mesh for the density of states): 23 s on 4 vCPUs (AMD EPYC)."]}}